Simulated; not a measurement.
{"material": "amorphous Al₀.₇B₀.₃O₀.₉₁N₀.₃₉ on GaN", "family": "amorphous insulators on GaN and silicon carbide", "design": {"channel": "GaN", "host": "Al", "guest": "B", "share": 0.3, "nitrogen": 0.3}, "what": "band alignment of amorphous Al₀.₇B₀.₃O₀.₉₁N₀.₃₉ on GaN(0001)", "method": "The line-up is the mean of 10 stacks in r²SCAN, and the insulator's edges are the median of 6 vibrating cells in dielectric-dependent PBE0. All were quenched with the learned potential PET-MAD. The channel's edges are HSE06's, with spin–orbit coupling. The code is our DFT code, but for the channel's lattice and spin–orbit shift and the permittivity, which are VASP's. The interfaces are abrupt, with no interlayer. A stack has a gap if r²SCAN gives it over 0.3 eV at its one k-point. The others are averaged in, and the barriers are unsound if they are the majority. The optical permittivity is from r²SCAN in VASP.", "check_against_measurements": {"summary": "Barriers for holes were compared with 18 photoemission values from three groups, mostly of simple oxides on GaN. A change of insulator within one group's values was 0.63 eV off, against 1.03 eV for predicting no change, but among the metal oxides alone it was hardly better than predicting no change. Barriers for electrons failed the same check (1.6 eV off, no better than no change), and oxynitrides, the interface's own dipole and the other properties are unchecked.", "properties": {"barrier for holes": {"bar": "missed, with an error in a change of 0.63 eV, where 0.5 was allowed and predicting no change gives 1.03", "least_change_taken_as_resolved": "0.65 eV"}}, "failed": {"barrier for electrons": "an error in a change of 1.63 eV, against a bar of 0.50 and 1.60 for predicting no change"}}, "known_limit": "Against 12 measured cases on GaN and SiC, ten of this method's conduction edges were within about 0.8 eV, as often high as low. MgO's was about 3 eV too low, and that of an oxide of Al and Ti 1.5 eV too high. So a change in the barrier for electrons between insulators was no better than predicting none.", "caveats": ["By our own rule, a cell is partly crystallised if its cations' strongest Bragg peak is over half a perfect crystal's. Glassy ones have 0.15 to 0.4 of it, and some lie between.", "The hybrid's gaps of these glasses can miss those of real films by about 2 eV either way. Silica's is 9.9 eV against a measured 8.9 (Afanas'ev and Stesmans, 2000), and MgO's barriers on GaN are 2.3 eV for holes and 0.1 for electrons, against a measured 1.2 and 2.8 (Supardan and colleagues, 2019)."], "against_photoemission": "This very pair wasn't compared. In the check's Al₂O₃ on GaN, the insulator's conduction edge over the channel's valence edge is 0.13 eV above the median of 3 series of measurements (whose values span 0.8 eV), and the barrier for holes is within 0.1 eV of the median of 2 series of measurements (whose values span 0.8 eV). Nitrogen moves the valence edge, and this design may miss by another amount.", "percent_of_stacks_with_a_gap": 80.0, "channel_gap_ev": 3.154, "values": {"electron_barrier_ev": 2.866, "hole_barrier_ev": 0.411, "insulator_gap_ev": 6.431, "density_g_cm3": 2.473, "optical_permittivity": 2.763}, "standard_errors_of_sampling": {"electron_barrier_ev": 0.164, "hole_barrier_ev": 0.189, "insulator_gap_ev": 0.146, "density_g_cm3": 0.04, "optical_permittivity": 0.036}, "partly_crystallised_but_counted_with_the_rest": {"stacks": "0 of 10", "cells_of_the_glass": "0 of 6"}, "definitions": "The barrier for holes is the channel's valence edge less the insulator's, and that for electrons is the insulator's conduction edge less the channel's. By our own rule, the glass's valence edge passes over one filled level for every 20 anions, which in oxides usually puts it 0.2 to 0.7 eV under the highest, and with nitrogen can put it further. Its conduction edge passes over up to as many empty levels that are spread over fewer than ten atoms.", "run_times": ["r²SCAN and HSE06 on the channel's crystal in our DFT code (4 atoms): 11 s on 16 vCPUs (Intel Xeon).", "melt, quench and vibrations of the glass with PET-MAD, 6 runs (129 atoms): 2,514 to 3,375 s each on 4 vCPUs (AMD EPYC).", "r²SCAN relaxation of the glass in our DFT code, 6 runs (129 atoms): 149 to 229 s each on 16 vCPUs (AMD EPYC, Intel Xeon).", "levels of the glass in our DFT code, once with HSE06 and twice with dielectric-dependent PBE0, 6 runs (129 atoms): 177 to 288 s each on 16 vCPUs (AMD EPYC, Intel Xeon).", "melt and quench of the insulator on the channel with PET-MAD, 10 runs (314 atoms): 921 to 5,056 s each on 16 vCPUs (AMD EPYC, Intel Xeon).", "r²SCAN relaxation of the stack in our DFT code, 10 runs (404 atoms): 384 to 1,443 s each on 16 vCPUs (AMD EPYC, Intel Xeon)."]}